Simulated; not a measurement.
{"formula": "Eu3Ge5", "space_group": "Cmcm", "property": "relaxed structure and formation energy", "method": {"name": "r²SCAN", "program": "dft", "known_error": "On alloys and other crystals with few anions or none in our tests, it missed measured formation enthalpies by 0.05 eV per atom and volumes by 1.5% on average. Its competing phases and elements may have used any of our builds. Put on one zero, their energies agreed within 0.13 meV per atom in nine of ten, but about one magnetic run in fifty ended in another state."}, "notes": ["A learned potential took the relaxation's first steps, and DFT finished it. No distortion of lower symmetry was looked for, except any that an order of spins or orbitals brings, so the crystal may be unstable against one.", "The hull is built from a list of measured and predicted phases of these elements, in the same method. Most of those were relaxed by a learned potential and then loosely by DFT, which in a few left the potential's cell as it was.", "The states at the Fermi level are averaged over about 0.1 eV.", "A label such as Eu1 counts that element's sites, in the structure's order.", "r²SCAN puts Eu's filled 4f levels too high, which narrows the gap of a compound of divalent Eu or closes it, and its volume can be 5% too small.", "r²SCAN can choose the wrong magnetic order in a metal."], "caution": "Some of these results are doubtful; see the notes after them.", "values": {"formation_energy_eV_per_atom": -0.667, "energy_above_hull_meV_per_atom": 0, "cohesive_energy_eV_per_atom": 3.91, "band_gap_eV": 0.0, "states_at_fermi_level_per_eV_per_atom": 0.53, "unenhanced_sommerfeld_coefficient_mJ_per_K2_per_mol_of_atoms": 1.25, "density_g_per_cm3": 7.3, "volume_Å3_per_atom": 23.29, "magnetic_order": "ferrimagnetic", "kind_of_order_is_decided_in_this_method": false, "net_moment_μB_per_formula_unit": 6.92, "dimensions_of_bonding": 3, "is_polar": false, "nearest_neighbours_Å": {"Ge–Ge": 2.62, "Eu–Ge": 3.02}, "neighbours": {"Eu1": "9 Ge at 3.02 to 3.44 Å", "Eu2": "10 Ge at 3.12 to 3.33 Å", "Ge1": "4 Ge (2 at 2.62 and 2 at 2.74 Å) and 5 Eu (1 at 3.16 and 4 at 3.17 Å)", "Ge2": "3 Ge (2 at 2.63 and 1 at 2.74 Å) and 6 Eu at 3.02 to 3.31 Å [1 more Ge at 3.27 Å]", "Ge3": "3 Ge (1 at 2.62 and 2 at 2.63 Å) and 6 Eu at 3.12 to 3.44 Å"}, "shortest_distances_of_other_pairs_Å": {"Eu–Eu": 3.94}, "lowest_mixture_of_other_formulas": [{"formula": "EuGe2", "space_group": "P-3m1", "share_of_atoms": 0.75, "formation_energy_eV_per_atom": -0.608, "structure_is_from": "the Materials Project"}, {"formula": "EuGe", "space_group": "Cmcm", "share_of_atoms": 0.25, "formation_energy_eV_per_atom": -0.809, "structure_is_from": "the Materials Project"}], "energy_above_that_mixture_meV_per_atom": -9}, "structure": {"cell": {"a": 9.686, "b": 7.912, "c": 9.726}, "sites": [["Eu", "4c", 0, 0.153, 0.25], ["Eu", "8e", 0.2941, 0, 0], ["Ge", "4c", 0, 0.5528, 0.25], ["Ge", "8f", 0, 0.1931, 0.5593], ["Ge", "8g", 0.1914, 0.7867, 0.25]], "relaxed_in": "r²SCAN", "before_relaxation": {"source": "a calculated one from the Materials Project", "space_group": "Cmcm", "cell": {"a": 9.724, "b": 7.931, "c": 9.759}, "sites": [["Eu", "4c", 0, 0.1542, 0.25], ["Eu", "8e", 0.2943, 0, 0], ["Ge", "4c", 0, 0.5544, 0.25], ["Ge", "8f", 0, 0.1935, 0.5597], ["Ge", "8g", 0.1906, 0.7871, 0.25]]}}, "measured": ["The measured magnetic order is antiferromagnetic, by magnetic susceptibility (Budnyk et al., Journal of Solid State Chemistry, 2006).", "The measured effective moment of the f ion is 8.11 μB, fitted above the Néel point, from the magnetic susceptibility (Budnyk et al., Journal of Solid State Chemistry, 2006).", "A real order can be non-collinear, or repeat over a longer distance than any of the few arrangements that are calculated."], "notes_on_the_results": {"notes": ["The formation energy is relative to distorted bcc Eu (antiferromagnetic in r²SCAN) and diamond Ge.", "Only estimates put some other structures of this formula higher, so one may still be lower. They rest partly on a stored DFT result in the DFT code's r²SCAN+rVV10, shifted by a fit to the scale of the DFT code's r²SCAN, and partly on a structure that a learned potential relaxed, and DFT didn't. The nearest are in space groups P-62c and P-62m, and are estimated to lie about 10 and 10 meV per atom higher.", "The relaxed crystal is itself among the listed phases, one from the Materials Project, and the Materials Project or the COD lists a sample in its space group.", "The magnetic order is undecided, since the lowest states are too close to rank with confidence."]}, "run_times": {"relaxation_and_ground_state": ["r²SCAN single point (16 atoms, 32 k-points, spin-polarised): 25 s on 4 vCPUs (AMD EPYC).", "r²SCAN single point, 28 runs (spin-polarised): from 14 s (16 atoms, 144 k-points, light settings) to 96 s (32 atoms, 128 k-points) on 16 vCPUs (AMD EPYC), summing to 15 min.", "r²SCAN relaxation, 2 runs (spin-polarised): 34 s (16 atoms, 108 k-points, 6 steps) and 4.0 min (32 atoms, 128 k-points, 5 steps) on 16 vCPUs (AMD EPYC).", "r²SCAN single point with band energies (16 atoms, 256 k-points, bands at 147 k-points, spin-polarised): 2.0 min on 16 vCPUs (AMD EPYC).", "Together these used 5.9 vCPU-hours."]}}